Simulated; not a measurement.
{"material": "amorphous Hf₅₇Zr₄₃ oxide", "family": "amorphous high-κ oxides", "design": {"base": "Hf", "second": "Zr", "second_percent": 43, "third": null, "third_percent": 0, "fourth": null, "fourth_percent": 0, "nitrogen": 0}, "nominal_atomic_percent": {"Hf": 19.0, "O": 66.67, "Zr": 14.33}, "method": "One cell of this glass, which learned potentials quenched from the melt and DFT then relaxed. One cell's values scatter about the glass's. Springs kept the hot anions from pairing. So fast a quench leaves more disorder than a real glass has, and the composition may really crystallise or unmix. VASP then calculated the cells in r²SCAN+rVV10 at one k-point, without spin. A cell counts as relaxed if no force is over 0.15 eV/Å. A learned potential proposes how the ions follow a strain or a field, and directions in which it slides are pinned. That can leave one cell's modulus a fifth too high. The moduli are Voigt's averages, an upper bound. Neighbours are counted within 1.32 times the cation's usual distance to its three nearest anions, and their means are over the cations. The mean bond length averages each kind of bond's median. The formation energy is from the elements' crystals and molecules, whose runs had their own cutoff and k-meshes, with no correction. The electrons' responses are plain r²SCAN's. The spectrum is of independent electrons on a finer mesh, with the empty bands raised by HSE06's shift. Tauc's line is fitted where α is 30,000 to 200,000 per cm, and no gap is given where it ends well below the cells' lowest transitions. The index is at 633 nm, from ε∞ in a finite field, with that spectrum's dispersion.", "check_against_measurements": {"summary": "Against measurements on dense films and bulk glasses of oxides and oxynitrides, this method's mean error, and its root-mean-square error in a change, were: density 1% low and 5% (45 cases); Young's modulus 18% low and 21% (29 cases); index 1% high and 3% (34 cases); dielectric constant κ 3% low and 37% (76 cases); Tauc gap 13% low and 23% (31 cases, and 1 with no value). Over amorphous materials of all sorts, they were 1% high and 2% for 50 bond lengths, and 1% high and 13% for 53 coordination numbers. No formation energy or thermal conductivity was compared.", "properties": {"density": {"bar": "met", "least_change_taken_as_resolved": "12%"}, "Young's modulus": {"bar": "missed, with an error in a change of 21% (23% among films), against a bar of 11% and 64% for predicting no change", "least_change_taken_as_resolved": "26%"}, "refractive index": {"bar": "missed, with an error in a change of 4.1% among films, against a bar of 3.5% and 19% for predicting no change", "least_change_taken_as_resolved": "7%"}, "dielectric constant κ": {"bar": "missed, with an error in a change of 37% (45% among films), against a bar of 15% and 90% for predicting no change", "least_change_taken_as_resolved": "57%"}, "Tauc gap": {"bar": "missed, with an error in a change of 23%, against a bar of 9% and 39% for predicting no change", "least_change_taken_as_resolved": "26%"}, "mean bond length": {"bar": "missed, with an error in a change of 2.7% among films, against a bar of 2% and 22% for predicting no change", "least_change_taken_as_resolved": "4%"}, "mean coordination number": {"bar": "missed, with an error in a change of 13% (15% among films), against a bar of 10% and 69% for predicting no change", "least_change_taken_as_resolved": "17%"}}}, "known_limit": "In the comparison with measurements, five of nine films with much La or Zr had a calculated κ of 1.6 to 1.8 times the measured one, though two of LaLuO₃ had a third too little. So a rise in κ that comes from adding either may not be real.", "atoms_in_the_cell": {"Hf": 19, "O": 68, "Zr": 15}, "density_g_per_cm3": 7.72, "youngs_modulus_gpa": 143.315, "mean_coordination": 6.559, "mean_bond_length_angstrom": 2.114, "formation_energy_ev_per_atom": -3.691, "static_dielectric_constant": 22.278, "refractive_index": 2.145, "tauc_gap_ev": 5.161, "bulk_modulus_gpa": 127.76, "shear_modulus_gpa": 54.574, "electronic_dielectric_constant": 4.453, "hse06_gap_between_levels_at_gamma_ev": 4.615, "failures": [], "structure_from_the_learned_potential": {"cubic_cell_side_angstrom": 10.824, "positions_angstrom": {"Hf": [[0.563, 0.937, 9.142], [9.652, 0.745, 5.808], [3.984, 3.77, 4.707], [10.668, 9.293, 3.443], [8.827, 9.83, 0.729], [2.185, 10.678, 1.534], [3.374, 6.147, 7.498], [6.091, 6.905, 9.526], [3.274, 9.649, 9.555], [7.533, 1.688, 3.232], [2.801, 6.765, 10.734], [10.236, 1.77, 1.278], [6.437, 2.424, 6.354], [5.508, 1.147, 0.175], [4.142, 3.842, 9.735], [10.217, 6.772, 5.491], [5.333, 8.689, 1.4], [8.622, 6.482, 2.395], [8.676, 4.961, 7.84]], "O": [[4.543, 8.193, 10.281], [6.435, 0.092, 3.812], [5.418, 4.716, 0.354], [4.507, 6.155, 4.248], [2.43, 4.499, 8.57], [2.966, 7.495, 6.044], [5.361, 6.537, 7.379], [7.206, 4.815, 2.396], [4.241, 5.905, 9.435], [0.76, 6.386, 10.393], [1.772, 1.872, 7.791], [10.761, 10.449, 1.625], [0.421, 3.876, 1.754], [9.373, 8.613, 10.017], [9.76, 0.54, 10.314], [4.701, 9.117, 3.272], [2.073, 0.291, 10.359], [0.3, 10.165, 5.447], [0.68, 2.549, 10.416], [7.856, 3.287, 7.622], [0.11, 2.373, 5.493], [6.901, 7.06, 3.537], [0.046, 7.531, 7.28], [7.179, 0.088, 10.377], [7.539, 5.467, 9.364], [5.28, 0.491, 6.268], [4.632, 0.394, 9.17], [0.942, 7.746, 4.59], [8.238, 6.152, 6.264], [9.114, 10.652, 3.897], [9.122, 5.413, 0.745], [6.472, 2.343, 1.607], [1.256, 1.566, 2.128], [3.799, 2.378, 0.207], [4.275, 4.006, 2.689], [2.761, 4.694, 6.142], [6.154, 8.516, 5.648], [8.487, 0.825, 1.653], [4.692, 2.918, 7.915], [5.79, 4.382, 5.767], [6.785, 8.498, 8.667], [9.586, 8.225, 1.936], [9.397, 2.674, 3.003], [3.179, 10.015, 7.56], [3.826, 7.104, 1.768], [9.86, 5.61, 3.661], [7.09, 0.933, 7.73], [1.854, 9.128, 2.756], [8.202, 9.987, 6.16], [2.04, 3.797, 3.749], [8.066, 1.993, 5.258], [3.005, 9.812, 5.011], [4.264, 10.308, 0.75], [3.352, 1.976, 5.485], [7.166, 9.311, 1.902], [10.786, 4.875, 5.88], [0.831, 9.825, 8.411], [5.601, 2.34, 4.374], [3.541, 1.082, 2.63], [10.494, 4.442, 8.505], [9.168, 8.074, 4.376], [9.797, 1.206, 7.82], [6.419, 2.658, 9.908], [2.608, 4.734, 0.411], [1.91, 8.656, 0.039], [6.463, 7.027, 0.778], [9.029, 3.034, 10.641], [2.478, 7.604, 8.655]], "Zr": [[5.351, 5.654, 2.287], [7.349, 4.036, 0.492], [6.575, 9.849, 7.239], [2.539, 3.172, 1.801], [1.653, 9.063, 6.536], [3.708, 1.209, 7.414], [4.42, 0.403, 4.273], [8.175, 1.55, 9.258], [0.003, 4.514, 10.692], [0.253, 8.086, 9.335], [0.013, 3.763, 3.959], [6.216, 6.387, 5.536], [3.145, 8.005, 4.008], [7.428, 9.185, 4.15], [1.184, 3.724, 7.095]]}}, "structure_relaxed_by_dft": {"cubic_cell_side_angstrom": 10.795, "positions_angstrom": {"Hf": [[0.565, 0.926, 9.122], [9.616, 0.749, 5.786], [3.962, 3.769, 4.689], [10.635, 9.28, 3.435], [8.792, 9.812, 0.723], [2.166, 10.618, 1.5], [3.36, 6.125, 7.491], [6.077, 6.871, 9.498], [3.28, 9.603, 9.517], [7.503, 1.717, 3.22], [2.792, 6.738, 10.721], [10.204, 1.768, 1.285], [6.411, 2.433, 6.347], [5.492, 1.133, 0.176], [4.167, 3.817, 9.694], [10.165, 6.755, 5.456], [5.324, 8.656, 1.397], [8.581, 6.481, 2.365], [8.683, 4.954, 7.806]], "O": [[4.55, 8.152, 10.256], [6.413, 0.113, 3.772], [5.401, 4.711, 0.359], [4.487, 6.111, 4.243], [2.429, 4.478, 8.559], [2.964, 7.47, 6.034], [5.34, 6.521, 7.379], [7.196, 4.786, 2.397], [4.226, 5.876, 9.419], [0.761, 6.386, 10.387], [1.766, 1.862, 7.775], [10.731, 10.415, 1.616], [0.412, 3.842, 1.769], [9.346, 8.612, 9.973], [9.736, 0.544, 10.293], [4.708, 9.086, 3.27], [2.094, 0.295, 10.308], [0.304, 10.154, 5.419], [0.7, 2.527, 10.412], [7.855, 3.281, 7.606], [0.109, 2.367, 5.481], [6.874, 7.045, 3.537], [0.034, 7.495, 7.26], [7.161, 0.088, 10.343], [7.532, 5.439, 9.333], [5.268, 0.501, 6.229], [4.649, 0.359, 9.121], [0.937, 7.737, 4.598], [8.207, 6.153, 6.248], [9.089, 10.642, 3.885], [9.113, 5.402, 0.743], [6.44, 2.333, 1.583], [1.255, 1.535, 2.131], [3.786, 2.36, 0.175], [4.26, 3.98, 2.672], [2.736, 4.687, 6.126], [6.113, 8.501, 5.652], [8.451, 0.823, 1.655], [4.683, 2.903, 7.868], [5.775, 4.38, 5.768], [6.769, 8.466, 8.65], [9.551, 8.213, 1.925], [9.358, 2.681, 2.997], [3.189, 9.969, 7.523], [3.822, 7.079, 1.77], [9.842, 5.619, 3.637], [7.062, 0.939, 7.712], [1.852, 9.095, 2.756], [8.162, 9.969, 6.142], [2.034, 3.778, 3.739], [8.038, 1.989, 5.246], [2.993, 9.791, 4.994], [4.254, 10.268, 0.745], [3.328, 1.965, 5.458], [7.141, 9.295, 1.897], [10.695, 4.851, 5.894], [0.851, 9.797, 8.385], [5.576, 2.353, 4.368], [3.55, 1.086, 2.584], [10.479, 4.419, 8.51], [9.136, 8.073, 4.359], [9.772, 1.207, 7.8], [6.375, 2.669, 9.87], [2.584, 4.719, 0.421], [1.923, 8.653, 0.062], [6.487, 6.992, 0.79], [9.013, 3.015, 10.615], [2.475, 7.584, 8.654]], "Zr": [[5.34, 5.625, 2.291], [7.339, 4.038, 0.474], [6.532, 9.831, 7.242], [2.539, 3.134, 1.785], [1.646, 9.035, 6.498], [3.687, 1.188, 7.379], [4.399, 0.404, 4.243], [8.159, 1.556, 9.226], [0.038, 4.5, 10.677], [0.249, 8.057, 9.291], [0.005, 3.76, 3.946], [6.2, 6.381, 5.527], [3.137, 7.975, 4.001], [7.391, 9.184, 4.15], [1.169, 3.712, 7.084]]}}, "run_times": ["melt and quench on the learned potential PET-MAD-S 1.6, 6 runs (99 to 102 atoms): 3,828 to 8,744 s each on 4 vCPUs (AMD EPYC, Intel Xeon).", "r²SCAN+rVV10 relaxation in VASP, 6 runs (99 to 102 atoms): 273 to 552 s each on 16 vCPUs (AMD EPYC, Intel Xeon).", "r²SCAN response to a field in VASP, 4 runs (99 to 102 atoms): 1,158 to 2,438 s each on 16 vCPUs (AMD EPYC, Intel Xeon).", "r²SCAN+rVV10 force constants in VASP, 4 runs (99 to 102 atoms): 473 to 566 s each on 16 vCPUs (AMD EPYC, Intel Xeon).", "r²SCAN+rVV10 elastic constants in VASP, 5 runs (99 to 102 atoms): 878 to 1,605 s each on 16 vCPUs (AMD EPYC, Intel Xeon).", "HSE06 levels in VASP, 4 runs (99 to 102 atoms): 222 to 438 s each on 16 vCPUs (AMD EPYC).", "r²SCAN optical spectrum in VASP, 4 runs (99 to 102 atoms): 551 to 805 s each on 16 vCPUs (AMD EPYC, Intel Xeon).", "r²SCAN+rVV10 elastic constants in VASP, with no result: 1,509 s on 16 vCPUs (AMD EPYC)."]}